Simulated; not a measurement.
{"film": "amorphous Ga–Zn oxide (Ga:Zn = 5:1)", "defect": "one added H", "method": "Plane-wave PAW DFT in VASP 6.6.1, with the potentials In_d, Ga_d_GW, Zn, O and H, at 450 eV, in a periodic amorphous cell of about 72 metal atoms, made self-consistent at the one k-point (¼, ¼, ¼). Each run begins with a rough one in PBEsol, which in a charged cell gives a BRMIX warning, as it starts from neutral atoms. Every run is a single point at a structure that r²SCAN relaxed in our DFT code, in a cell that a learned potential had quenched. A defect's structure is a minimum from a search about one site. It needn't be the lowest there, nor its charge the stable one. The cell has one defect for about 100 O, and a uniform background cancels any charge. Its O are matched to the perfect film's by the least movement, which also names any vacant site, and a distance from the defect is from the nearest of that site and its H. r²SCAN and LAK are meta-GGAs, and HSE06 is a screened hybrid. A quadrupole coupling, as NMR sees it, is C_Q = eQV_zz/h, where V_zz is the largest principal value in size of the electric field gradient at the nucleus, with the atoms at rest and no spin. η is that tensor's asymmetry, from 0 to 1, and near 1 the sign of C_Q means little. Q is 2.85783 for ²H, −25.58 for ¹⁷O, 772 for ¹¹⁵In, 107 for ⁷¹Ga and 122 for ⁶⁷Zn, in mb (Pyykkö, Mol. Phys. 116, 1328, 2018), the last good to 8%. The cores are frozen, so their polarisation is left out. The atoms described are any H, any hydroxyl's O, the nearest metal to any H on metal and, where electrons are trapped, the nearby metal or pair of metals whose spheres gain most s electrons in r²SCAN. Beside an H, those must also match the metals that hold the electrons in our DFT code. If that leaves no O or no metal, the most changed one is added, which is that within 4 Å whose 1s level the defect moves most, up or down. In, Ga and Zn count as bonded to O within 2.65, 2.35 and 2.5 Å, and to H within 2.45, 2.2 and 2.25, and H to O within 1.3.", "film's_making": "The film is modelled by 8 cubic, periodic and stoichiometric cells of 174 atoms, with no surface and no hydrogen of their own. A learned potential cooled each from a melt, at 10 K/ps from 1,900 to 700 K, at no pressure. r²SCAN relaxed the cells to zero pressure, though a cube keeps a shear stress of about 1 GPa, and aged them: it put a vacancy (neutral, and +2) or a proton at each O, or a hydride beside each metal atom, relaxed, undid that and relaxed again, and kept any form that was over 0.04 eV lower with no O–O or metal–metal bond. A wider search can still find lower ones. A sputtered or ALD film isn't made so, and its structure may differ.", "known_errors": "Against PySCF's r²SCAN with all electrons in 11 small molecules, the gradients at In, Ga and Zn were on average 10 to 12% too small with the usual potentials, and 2 to 4% with semicore ones, which free the next s and p shells. With either they were about 4% too small at O, and 3% too large at H. In four cells of amorphous InGaZnO₄, semicore potentials raised In's by 10%, Ga's by 9% and Zn's by 4%. No value here is corrected for that. In five defects' cells with the usual potentials, a cutoff of 600 eV or four k-points moved an element's in r²SCAN by under 1% on average. No larger cell was tried, and no second code has repeated a film.", "lab_check": "Against seven measured couplings of Zn, Ga and O in crystalline oxides and hydroxides, r²SCAN's median miss was 20%, which misses our bar of 15%, LAK's 20% and HSE06's 18%. r²SCAN's were 20 to 26% too small at three Ga, 43% at the one Zn, and up to 17% too large at three O. With semicore potentials, which we tried afterwards, its median miss was 18%. We found none at In or H, or in a film.", "series": "Quadrupole couplings: added H atoms in amorphous Ga–Zn oxide (Ga:Zn = 5:1)", "cell": {"name": "cell 6, site 142", "atoms_with_no_defect": "Ga60 Zn12 O102", "side_Å": 12.78, "film's_density_g/cm³": 5.2}, "charge": "−1", "hydrogen_is": "H on metal", "atoms_within_4_Å_of_the_defect_or_described_below,_by_their_numbers_in_this_cell,_xyz_in_Å": "H 174: 0.00 0.00 0.00; Ga 15: -1.46 0.29 0.35; Zn 63: 1.13 1.00 -1.55; O 75: 2.24 -0.53 -0.80; O 116: -0.22 -0.77 -2.50; O 155: 1.53 1.57 1.52; Ga 23: 2.57 0.11 0.93; O 142: -1.68 1.47 1.78; O 114: -0.57 2.06 -1.94; O 101: -2.66 -1.09 0.66; O 98: -2.69 0.65 -1.10; Ga 41: -0.01 -2.45 -1.70; O 123: -0.96 -1.12 2.75; O 109: 0.63 -3.10 -0.07; Ga 58: -1.76 0.76 -2.74; O 170: 2.48 2.21 -0.73; Ga 4: -1.12 0.57 3.36; O 149: 2.55 -1.22 2.21; Zn 68: 0.87 -1.72 3.04; O 136: -1.66 -3.25 -1.18", "about_this_form": ["This form came from a search for H on metal, which usually isn't the lowest at this charge: in r²SCAN a hydroxyl beside a metal–metal bond is often lower.", "The film doesn't go back once this defect is undone, so its changes include a lasting rearrangement."], "nuclei": [{"nucleus": "²H of atom 174", "is": "an H on metal", "neighbours_(and_how_many_O_each_metal_has)": "Ga at 1.53 Å (3 O), Zn at 2.17 Å (5 O); nearest O at 2.43 and 2.62 Å", "C_Q_MHz": {"r²SCAN": 0.086, "LAK": 0.09, "HSE06": 0.086}, "η": {"r²SCAN": 0.1, "LAK": 0.1, "HSE06": 0.11}}, {"nucleus": "¹⁷O of atom 75", "is": "the most changed O within 4 Å", "neighbours_(and_how_many_O_each_metal_has)": "Ga at 1.83 Å (4 O), Ga at 1.87 Å (4 O), Zn at 2.04 Å (5 O)", "from_the_defect_Å": 2.43, "in_the_perfect_film": "Ga at 1.79 Å (4 O), Ga at 1.82 Å (4 O), Zn at 2.09 Å (6 O)", "moved_from_there_Å": 0.34, "in_the_perfect_film_in_r²SCAN": {"C_Q_MHz": 4.87, "η": 0.75}, "C_Q_MHz": {"r²SCAN": 5.74, "LAK": 5.41, "HSE06": 5.89}, "η": {"r²SCAN": 0.88, "LAK": 0.89, "HSE06": 0.9}}, {"nucleus": "⁷¹Ga of atom 15", "is": "the nearest metal to an H on metal", "neighbours": "O at 1.86, 1.87 and 1.93 Å; H at 1.53 Å; nearest metal Ga at 2.81 Å", "from_the_defect_Å": 1.53, "in_the_perfect_film": "O at 1.82, 1.87, 1.89 and 1.94 Å; nearest metal Ga at 2.87 Å", "moved_from_there_Å": 0.19, "in_the_perfect_film_in_r²SCAN": {"C_Q_MHz": -23.6, "η": 0.66}, "C_Q_MHz": {"r²SCAN": -32.2, "LAK": -32.2, "HSE06": -32.9}, "η": {"r²SCAN": 0.71, "LAK": 0.72, "HSE06": 0.7}}], "other_atoms_within_4_Å": {"columns": "the atom (and its neighbours), its distance from the defect in Å, C_Q in MHz in the perfect film in r²SCAN, the same here in r²SCAN, LAK and HSE06, and η here in r²SCAN", "rows": ["Zn 63 (5 O and 1 H, was 6 O) 2.17 10.7 -13.2 -13.5 -13.6 0.90", "O 116 (Ga3Zn) 2.62 4.75 4.45 4.33 4.54 0.92", "O 155 (Ga3, was Ga2Zn) 2.67 -7.02 5.28 5.05 5.33 0.95", "Ga 23 (4 O) 2.74 -32.9 6.1 6.1 6.4 0.59", "O 142 (Ga3) 2.86 6.42 6.46 6.03 6.68 0.12", "O 114 (Ga2Zn2) 2.89 4.77 4.85 4.67 4.93 0.75", "O 101 (Ga3) 2.95 4.64 4.62 4.24 4.87 0.44", "O 98 (Ga3) 2.97 4.50 4.06 3.81 4.20 0.35", "Ga 41 (4 O) 2.98 -17.5 -17.4 -17.5 -18.1 0.89", "O 123 (Ga2Zn) 3.12 4.91 4.72 4.38 4.87 0.24", "O 109 (Ga3) 3.17 3.92 4.20 3.95 4.30 0.74", "Ga 58 (6 O) 3.35 25.2 23.6 23.9 24.2 0.44", "O 170 (Ga2Zn) 3.40 5.10 4.92 4.69 5.03 0.52", "Ga 4 (4 O) 3.59 -11.7 -19.7 -19.6 -20.6 0.69", "O 149 (GaZn2) 3.59 4.94 5.24 4.81 5.44 0.46", "Zn 68 (4 O) 3.60 -15.0 -10.9 -11.1 -11.5 0.73", "O 136 (Ga3) 3.83 5.57 5.49 5.13 5.68 0.38"]}, "run_times": ["r²SCAN ground state, with core levels and field gradients, in VASP, 2 runs (174 to 175 atoms): 408 to 749 s each on 16 vCPUs (AMD EPYC, Intel Xeon).", "LAK ground state, with core levels and field gradients, in VASP (175 atoms): 616 s on 16 vCPUs (AMD EPYC).", "HSE06 ground state, with core levels and field gradients, in VASP (175 atoms): 3,259 s on 16 vCPUs (AMD EPYC)."]}